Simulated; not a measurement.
{"formula": "IrPTe", "space_group": "Pbca", "property": "point defect", "of": {"defect": "P vacancy"}, "method": {"name": "DD-RSH-CAM supercell at one k-point, with the atoms held where r²SCAN left them after a search in PBEsol, and corrected for its size", "program": "VASP 6.6.1, with our DFT code for the band gap and the permittivities, and pydefect 0.10.1 for the correction"}, "notes": ["Charges from +3 to −3 were calculated, in a supercell of 96 atoms whose images lie 12.2 Å apart. There, at one mean-value k-point, away from Γ, VASP relaxed 23 defect structures with PBEsol, and then, with r²SCAN, the best at each charge that the defect held. A relaxation stops, often at its first step in the second functional, once it is predicted to gain under 4 meV more in the first or 8 meV in the second, and that gain is counted. One that runs out of steps may have up to 50 meV left. The size correction (after Kumagai and Oba) uses a static permittivity of 20 to 24 by axis.", "The remaining notes are on the crystal's structure and ground state.", "A real form can lie above another if it is made at high pressure or temperature. DFT can also misrank two forms, as r²SCAN puts rutile above anatase, and hcp Co above bcc."], "caution": "Some of these results are doubtful; see the notes after them.", "values": {"host_band_gap_eV": 1.34, "stable_charges": null, "transition_levels": [{"charges": "+1/0", "above_valence_band_eV": 0.79, "below_conduction_band_eV": 0.55}, {"charges": "0/-1", "above_valence_band_eV": null, "below_conduction_band_eV": null}]}, "structure": {"cell": {"a": 6.069, "b": 6.089, "c": 12.305}, "sites": [["Ir", "8c", 0.0209, 0.174, 0.1418], ["P", "8c", 0.123, 0.5455, 0.1898], ["Te", "8c", 0.1197, 0.2112, 0.9271]], "relaxed_in": "r²SCAN", "starting_structure": "a calculated one from the Materials Project"}, "ground_state": {"method": "r²SCAN", "program": "our DFT code", "energy_above_hull_meV_per_atom": 36, "magnetic_order": "none"}, "notes_on_the_results": {"notes": ["VASP then ran DD-RSH-CAM on five of the defect's structures and on the perfect cell, with the atoms held. Those are the states that were stable in r²SCAN or might become so, and the hybrid hasn't tested any other charge. The valence-band top is the perfect cell's highest level, moved by r²SCAN's step from its k-point to the true top, and the gap of 1.3 eV is DD-RSH-CAM's by our DFT code. These values leave out spin–orbit coupling, which hardly changes the ground state's gap. DD-RSH-CAM's share of exact exchange falls from 100% at short range to 6% at long range, which is the inverse of the crystal's electronic permittivity, and is half way between at 0.3 Å. Where a band edge is made of d levels whose shell isn't full, DD-RSH-CAM's gap can be far too wide: by 1 to 3 eV in the monoxides from MnO to NiO (Liu et al., 2020, J. Phys.: Condens. Matter 32, 015502). In our tests it is 0.7 eV too wide in TiO₂, whose shell is empty, and in LiCoO₂, whose cobalt has no moment, it is 6.5 eV where HSE06 gives 4.2.", "A carrier is widely spread in the hybrid. In so small a cell its exchange with itself and the size correction then make its level too deep, so that isn't settled.", "A charge of −2 isn't counted, since its last carriers are probably the band's own, which only so small a cell holds near the defect.", "As the Fermi level rises through the gap, the defect's charge seems to go from +1 to 0, then −1, then −2. (+1/0) lies 0.79 eV above the valence-band top and 0.55 eV below the conduction-band bottom. (0/−1) isn't settled, and came out 1.00 eV above the valence-band top and 0.33 eV below the conduction-band bottom. (−1/−2) isn't settled, and came out 1.27 eV above the valence-band top and 0.07 eV below the conduction-band bottom.", "Counting from the valence-band top, the study from r²SCAN's energies, in HSE06's gap of 1.5 eV, has (+1/0) at 0.96 eV. That puts (+1/0) 0.57 eV below HSE06's conduction-band bottom.", "At a charge of +1, one Te atom nearby moves 2.0 Å, into the empty site, and then has 3 Ir at 2.62 to 2.73 Å. At a charge of 0, with one unpaired electron and 35% of the atoms' spin on two Ir, one Te atom nearby moves 2.0 Å, into the empty site, and then has 3 Ir at 2.62 to 2.69 Å. At a charge of −1, one Te atom nearby moves 2.0 Å, into the empty site, and then has 3 Ir at 2.63 to 2.67 Å. At a charge of −2, with one unpaired electron and 58% of the atoms' spin on three Ir, one Te atom nearby moves 2.0 Å, into the empty site, and then has 3 Ir at 2.63 to 2.67 Å.", "At a charge of −1 and −2 a carrier has a wide orbital, which in so small a cell gains up to 0.09 eV too much by exchange with itself, so it may be bound that much less.", "This method has missed carriers that trap themselves on low-spin Co in its oxides, so it may miss one on Ir here, and a level near a band edge may in truth be deeper. That near the conduction-band bottom, and at so high a charge, (−1/−2) may not lie in the gap at all, given the error of the correction for the cell's size.", "At a charge of +1, 0, −1 and −2 it has in effect become Te on P's site beside a vacancy of Te. No barrier to that change was calculated, so a plain vacancy may persist, with other levels. Only the nearest neighbours are listed, so longer bonds may be left out.", "The remaining notes are on the crystal's structure and ground state.", "Another structure of this formula, one built by analogy with a form of IrAsTe, in space group P2_13, lies 28 meV per atom below the crystal.", "Without spin–orbit coupling, a narrow gap in r²SCAN of a compound of Sb, Te, Hg or Tl can be too wide as well as too narrow."], "on_the_method": {"known_error": "This sort of defect wasn't checked systematically, but donors' levels deeper than 0.1 eV were 0.4 eV from measured ones on average, and anion vacancies' 0.2 eV."}}, "run_times": {"this_property": ["Our DFT code, r²SCAN DFPT permittivity and Born charges with their ground state (24 atoms, 48 k-points, further k-points of its own for the field's response): 3.0 min on 16 vCPUs (AMD EPYC).", "Our DFT code, RPA@r²SCAN dielectric matrix at one q-point with its ground state (24 atoms, 2 k-points, 1,897 empty bands, 150 eV screening cutoff): 1.9 min on 16 vCPUs (AMD EPYC).", "Our DFT code, DD-RSH-CAM single point (24 atoms, 75 k-points): 2.8 min on 32 vCPUs (AMD EPYC).", "Our DFT code, DD-RSH-CAM's screened stand-in single point with band energies (24 atoms, 75 k-points, bands at 4 k-points): 7.0 min on 32 vCPUs (AMD EPYC).", "Our DFT code, r²SCAN single point (24 atoms, 24 k-points): 15 s on 4 vCPUs (AMD EPYC).", "Our DFT code, HSE06 single point with band energies (24 atoms, 75 k-points, bands at 4 k-points): 6.2 min on 32 vCPUs (AMD EPYC).", "Our DFT code, r²SCAN single point with band energies (24 atoms, 75 k-points, bands at 4 k-points): 10 s on 16 vCPUs (AMD EPYC).", "Our DFT code, r²SCAN DFPT Γ-point phonons, permittivity and Born charges with their ground state (24 atoms, 48 k-points, further k-points of its own for the field's response): 3.3 min on 16 vCPUs (AMD EPYC).", "pydefect, finite-size charge corrections, 31 runs: 2 to 3 s each on 4 vCPUs, summing to 75 s.", "Its runs, timed or not, include those on the perfect crystal, and the semilocal search for the defect's structures."]}}